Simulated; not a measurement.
{"formula": "LuOs3B2", "space_group": "P6/mmm", "property": "Mössbauer parameters", "of": {"nucleus": "189Os"}, "method": {"name": "r²SCAN", "program": "dft", "known_error": "These runs use's own PAW data, which differ from the ground state's."}, "notes": ["The parameters are for atoms at rest. Velocities are for the γ ray of 36.2 keV. The coupling is eQVzz, for the ground level's tabulated quadrupole moment Q of +860 mb (Stone, IAEA, INDC(NDS)-0833, 2021).", "The isomer shift is against a source of ¹⁸⁹Ir, from the density at the nucleus by a straight line that is fitted to the measured shifts of 5 sites. So few sites, none of them in an alloy, make the known error itself unsure, and three of them are complex ions, which we calculated in salts of our own choice. We haven't compared this nucleus's calculated couplings with measured ones.", "Spin–orbit coupling is left out, which can move the gradients at and beside Lu and Os. In our tests it moved some heavy elements' by next to nothing, and Bi's in Bi₂Se₃ by over half."], "values": {"sites": {"Os": {"isomer_shift_mm_per_s": -0.11, "quadrupole_coupling_mm_per_s": -11.98, "Vzz_1e21_V_per_m2": -16.8, "asymmetry": 0.8, "Vzz_axis": "at right angles to c"}}}, "structure": {"cell": {"a": 5.493, "c": 3.009}, "sites": [["Lu", "1a", 0, 0, 0], ["Os", "3g", 0.5, 0, 0.5], ["B", "2c", "1/3", "2/3", 0]], "relaxed_in": "r²SCAN", "starting_structure": "a measured one from the Crystallography Open Database"}, "ground_state": {"method": "r²SCAN", "program": "dft", "energy_above_hull_meV_per_atom": 89, "magnetic_order": "none"}, "notes_on_the_results": {"notes": ["By Löwdin's projections in the DFT code, Os's d orbitals hold 6.92 electrons, and dxy + dx²−y² − (dxz + dyz)/2 − dz² is +0.27, with z along the axis of Vzz. These counts move charge from anions to cations, so they compare only between sites with like neighbours, and to about 0.03 electron. A positive imbalance makes Vzz more positive, but uneven p orbitals, which aren't counted, often outweigh it."]}, "run_times": {"this_property": ["r²SCAN single point with electric field gradients (6 atoms, 6,075 k-points): 38 s on 4 vCPUs (Intel Xeon).", "r²SCAN single point with electric field gradients on a coarser k-mesh as a check (6 atoms, 3,024 k-points): 14 s on 4 vCPUs (Intel Xeon).", "r²SCAN single point (6 atoms, 1,296 k-points): 15 s on 4 vCPUs (AMD EPYC).", "Together these used 4.5 vCPU-minutes."]}}